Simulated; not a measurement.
{"material": "amorphous P₀.₈Al₀.₂O₁.₆₇N₀.₄₂ on GaN", "family": "amorphous insulators on GaN and silicon carbide", "design": {"channel": "GaN", "host": "P", "guest": "Al", "share": 0.2, "nitrogen": 0.2}, "what": "one cell of amorphous P₀.₈Al₀.₂O₁.₆₇N₀.₄₂", "formula": "Al7N15O58P28", "method": "Quenched from the melt with the learned potential PET-MAD, which also gave the vibrations, and relaxed with its cell in r²SCAN (our DFT code). The gap with vibrations is from one snapshot, so its difference from the gap at rest is noisy. A gap is at Γ. It passes over one filled level for every 20 anions, and up to as many empty ones that are spread over fewer than ten atoms. The optical permittivity is from r²SCAN in VASP.", "check_against_measurements": {"summary": "Barriers for holes were compared with 18 photoemission values from three groups, mostly of simple oxides on GaN. A change of insulator within one group's values was 0.63 eV off, against 1.03 eV for predicting no change, but among the metal oxides alone it was hardly better than predicting no change. Barriers for electrons failed the same check (1.6 eV off, no better than no change), and oxynitrides, the interface's own dipole and the other properties are unchecked.", "properties": {"barrier for holes": {"bar": "missed, with an error in a change of 0.63 eV, where 0.5 was allowed and predicting no change gives 1.03", "least_change_taken_as_resolved": "0.65 eV"}}, "failed": {"barrier for electrons": "an error in a change of 1.63 eV, against a bar of 0.50 and 1.60 for predicting no change"}}, "known_limit": "Against 12 measured cases on GaN and SiC, ten of this method's conduction edges were within about 0.8 eV, as often high as low. MgO's was about 3 eV too low, and that of an oxide of Al and Ti 1.5 eV too high. So a change in the barrier for electrons between insulators was no better than predicting none.", "caveats": ["By our own rule, a cell is partly crystallised if its cations' strongest Bragg peak is over half a perfect crystal's. Glassy ones have 0.15 to 0.4 of it, and some lie between.", "The hybrid's gaps of these glasses can miss those of real films by about 2 eV either way. Silica's is 9.9 eV against a measured 8.9 (Afanas'ev and Stesmans, 2000), and MgO's barriers on GaN are 2.3 eV for holes and 0.1 for electrons, against a measured 1.2 and 2.8 (Supardan and colleagues, 2019)."], "quench_ps": 13.8, "partly_crystallised": false, "density_g_cm3": 2.106, "optical_permittivity_zz": 2.158, "gap_ev": {"r2scan": 5.194, "hse06": 6.224, "dielectric_dependent_pbe0": 9.086, "dielectric_dependent_pbe0_with_vibrations": 8.576}, "cations": {"Al": {"anions_around": 4.429, "median_bond_angstrom": 1.8}, "P": {"anions_around": 3.929, "median_bond_angstrom": 1.552}}, "largest_force_left_ev_angstrom": 0.23, "structure_from_learned_potential": {"lattice_angstrom": [[12.137, 0.0, 0.0], [0.0, 12.137, 0.0], [0.0, 0.0, 12.137]], "sites_fractional": [["P", 0.1563, 0.531, 0.1146], ["Al", 0.8738, 0.1157, 0.1871], ["P", 0.6932, 0.468, 0.9906], ["N", 0.0569, 0.0917, 0.9029], ["P", 0.873, 0.0136, 0.4237], ["O", 0.3914, 0.9357, 0.3867], ["P", 0.1643, 0.7921, 0.8594], ["O", 0.1009, 0.3447, 0.4971], ["N", 0.2302, 0.6988, 0.914], ["O", 0.1869, 0.4303, 0.1833], ["O", 0.1542, 0.1732, 0.3829], ["P", 0.8911, 0.7823, 0.3776], ["O", 0.1459, 0.214, 0.052], ["O", 0.1616, 0.7742, 0.7327], ["O", 0.9894, 0.1934, 0.7255], ["O", 0.1706, 0.3051, 0.7452], ["O", 0.0974, 0.0117, 0.7314], ["O", 0.8398, 0.7886, 0.8545], ["Al", 0.1942, 0.7436, 0.5959], ["P", 0.4802, 0.046, 0.6592], ["Al", 0.5133, 0.0211, 0.4006], ["P", 0.945, 0.7046, 0.5903], ["O", 0.9776, 0.0864, 0.4438], ["N", 0.9189, 0.5979, 0.6514], ["P", 0.1866, 0.0281, 0.844], ["N", 0.2076, 0.9118, 0.8909], ["N", 0.7295, 0.5895, 0.0101], ["P", 0.0482, 0.3096, 0.7657], ["P", 0.3367, 0.615, 0.4387], ["O", 0.4474, 0.5573, 0.4587], ["O", 0.026, 0.3034, 0.8942], ["O", 0.3674, 0.0227, 0.5834], ["N", 0.4419, 0.1833, 0.6519], ["O", 0.6005, 0.4639, 0.2995], ["O", 0.5624, 0.2764, 0.2108], ["O", 0.615, 0.6905, 0.3844], ["O", 0.0009, 0.1519, 0.249], ["P", 0.3735, 0.1499, 0.5392], ["O", 0.2651, 0.6049, 0.101], ["P", 0.067, 0.0916, 0.3376], ["P", 0.688, 0.9594, 0.573], ["O", 0.7102, 0.9275, 0.6913], ["N", 0.9865, 0.4064, 0.7158], ["O", 0.3584, 0.5254, 0.9185], ["N", 0.2736, 0.1139, 0.8208], ["P", 0.3684, 0.8403, 0.4655], ["P", 0.7837, 0.6726, 0.0916], ["O", 0.2784, 0.3268, 0.3808], ["O", 0.5931, 0.4426, 0.0935], ["O", 0.7564, 0.2083, 0.2131], ["O", 0.6132, 0.099, 0.11], ["P", 0.2659, 0.5873, 0.9634], ["O", 0.8925, 0.7275, 0.0365], ["O", 0.2523, 0.8489, 0.5175], ["O", 0.036, 0.7954, 0.9007], ["O", 0.4958, 0.9905, 0.763], ["O", 0.6773, 0.5046, 0.5113], ["O", 0.4218, 0.4197, 0.2111], ["N", 0.7875, 0.022, 0.5164], ["O", 0.9325, 0.8918, 0.4268], ["O", 0.2744, 0.5496, 0.3525], ["P", 0.7103, 0.0624, 0.0142], ["O", 0.1556, 0.5059, 0.9863], ["O", 0.7733, 0.8049, 0.3347], ["P", 0.6552, 0.8065, 0.3942], ["P", 0.6365, 0.1692, 0.2146], ["P", 0.8152, 0.2658, 0.0079], ["N", 0.0516, 0.5939, 0.1511], ["O", 0.8726, 0.4282, 0.5263], ["O", 0.638, 0.4384, 0.8883], ["O", 0.8741, 0.7006, 0.4747], ["O", 0.949, 0.6047, 0.8752], ["O", 0.7006, 0.296, 0.5329], ["Al", 0.2936, 0.4263, 0.2797], ["P", 0.9998, 0.0765, 0.782], ["P", 0.8997, 0.472, 0.6502], ["O", 0.5933, 0.8995, 0.3456], ["O", 0.6686, 0.98, 0.9382], ["N", 0.7296, 0.1849, 0.9599], ["O", 0.8362, 0.0274, 0.306], ["O", 0.5995, 0.1071, 0.3141], ["N", 0.7976, 0.3892, 0.0286], ["N", 0.9289, 0.2117, 0.0519], ["O", 0.1111, 0.983, 0.313], ["O", 0.843, 0.5982, 0.189], ["O", 0.9077, 0.8103, 0.6463], ["P", 0.7424, 0.4057, 0.5562], ["Al", 0.2865, 0.2149, 0.717], ["Al", 0.8332, 0.8827, 0.7501], ["P", 0.0466, 0.2048, 0.9861], ["N", 0.2603, 0.2144, 0.5581], ["O", 0.4258, 0.1464, 0.4269], ["O", 0.3535, 0.7312, 0.3838], ["O", 0.7134, 0.7573, 0.1402], ["N", 0.5724, 0.0213, 0.5549], ["O", 0.061, 0.7174, 0.5457], ["P", 0.9288, 0.7174, 0.9108], ["Al", 0.5839, 0.5521, 0.4146], ["O", 0.2728, 0.6285, 0.546], ["O", 0.6843, 0.8349, 0.5169], ["P", 0.9624, 0.5871, 0.2459], ["O", 0.8082, 0.0293, 0.0888], ["P", 0.1913, 0.276, 0.4577], ["P", 0.5456, 0.4061, 0.2025], ["O", 0.4578, 0.8109, 0.5429], ["O", 0.7741, 0.4398, 0.6828], ["O", 0.9654, 0.7383, 0.2901], ["O", 0.8934, 0.0157, 0.7723]]}, "structure_after_r2scan": {"lattice_angstrom": [[12.368, 0.334, 0.392], [0.334, 12.078, -0.446], [0.392, -0.446, 11.623]], "sites_fractional": [["P", 0.156, 0.5447, 0.1096], ["Al", 0.8804, 0.1193, 0.1748], ["P", 0.6466, 0.4486, 0.9848], ["N", 0.0613, 0.1182, 0.9099], ["P", 0.8697, 0.9919, 0.3934], ["O", 0.3941, 0.9013, 0.3819], ["P", 0.2028, 0.837, 0.8928], ["O", 0.0695, 0.304, 0.4931], ["N", 0.2578, 0.7627, 0.9772], ["O", 0.1874, 0.4488, 0.1779], ["O", 0.1514, 0.124, 0.3782], ["P", 0.8908, 0.7502, 0.367], ["O", 0.1296, 0.2537, 0.0687], ["O", 0.2092, 0.7837, 0.7687], ["O", 0.004, 0.2083, 0.725], ["O", 0.1654, 0.3387, 0.7332], ["O", 0.1199, 0.0256, 0.7319], ["O", 0.8831, 0.8266, 0.8782], ["Al", 0.1985, 0.7457, 0.625], ["P", 0.4757, 0.0617, 0.6558], ["Al", 0.5106, 0.9886, 0.3909], ["P", 0.9417, 0.7114, 0.6122], ["O", 0.97, 0.0579, 0.4255], ["N", 0.8904, 0.6129, 0.6663], ["P", 0.1996, 0.0658, 0.8493], ["N", 0.2395, 0.9594, 0.9031], ["N", 0.6421, 0.5801, 0.0309], ["P", 0.0463, 0.3312, 0.7655], ["P", 0.3337, 0.5913, 0.458], ["O", 0.4417, 0.5277, 0.4715], ["O", 0.0269, 0.331, 0.9021], ["O", 0.3684, 0.0198, 0.5863], ["N", 0.4288, 0.194, 0.6324], ["O", 0.5904, 0.4293, 0.2962], ["O", 0.5508, 0.2385, 0.2029], ["O", 0.6148, 0.6565, 0.3967], ["O", 0.001, 0.1481, 0.2415], ["P", 0.3636, 0.1381, 0.526], ["O", 0.1985, 0.659, 0.1596], ["P", 0.061, 0.066, 0.3136], ["P", 0.6858, 0.9571, 0.5667], ["O", 0.7161, 0.9547, 0.6883], ["N", 0.9724, 0.4235, 0.7261], ["O", 0.3992, 0.6355, 0.0759], ["N", 0.2693, 0.1602, 0.825], ["P", 0.3703, 0.8171, 0.47], ["P", 0.7181, 0.6639, 0.0758], ["O", 0.2394, 0.2946, 0.3523], ["O", 0.5643, 0.3985, 0.0833], ["O", 0.7459, 0.1901, 0.2163], ["O", 0.6402, 0.0674, 0.0854], ["P", 0.2895, 0.6633, 0.0446], ["O", 0.9512, 0.7575, 0.0608], ["O", 0.2552, 0.8373, 0.5311], ["O", 0.0711, 0.8537, 0.9267], ["O", 0.4945, 0.0298, 0.7705], ["O", 0.666, 0.4762, 0.52], ["O", 0.4078, 0.3867, 0.2236], ["N", 0.7737, 0.0008, 0.4818], ["O", 0.9299, 0.8659, 0.3892], ["O", 0.2649, 0.5216, 0.3819], ["P", 0.7436, 0.0603, 0.99], ["O", 0.2289, 0.5467, 0.9939], ["O", 0.7722, 0.7508, 0.336], ["P", 0.651, 0.7729, 0.4073], ["P", 0.6377, 0.1376, 0.2058], ["P", 0.808, 0.2768, 0.0013], ["N", 0.0293, 0.5508, 0.0966], ["O", 0.867, 0.4313, 0.5313], ["O", 0.6031, 0.4244, 0.8736], ["O", 0.9132, 0.6847, 0.4696], ["O", 0.019, 0.6561, 0.8673], ["O", 0.7264, 0.277, 0.556], ["Al", 0.273, 0.4079, 0.2811], ["P", 0.0151, 0.093, 0.7822], ["P", 0.8861, 0.4843, 0.6603], ["O", 0.5983, 0.86, 0.3435], ["O", 0.7264, 0.9738, 0.8969], ["N", 0.7393, 0.185, 0.949], ["O", 0.8472, 0.0082, 0.2704], ["O", 0.5983, 0.065, 0.2947], ["N", 0.7679, 0.4, 0.0114], ["N", 0.9175, 0.2406, 0.0581], ["O", 0.0965, 0.957, 0.259], ["O", 0.8289, 0.6096, 0.1184], ["O", 0.8877, 0.8237, 0.6515], ["P", 0.745, 0.3944, 0.5709], ["Al", 0.2798, 0.2392, 0.7059], ["Al", 0.8242, 0.9173, 0.777], ["P", 0.0413, 0.2372, 0.9947], ["N", 0.249, 0.2049, 0.5451], ["O", 0.4169, 0.1156, 0.4058], ["O", 0.3548, 0.6983, 0.3924], ["O", 0.7096, 0.7842, 0.0903], ["N", 0.5681, 0.0129, 0.5472], ["O", 0.0637, 0.7173, 0.5974], ["P", 0.9821, 0.7665, 0.9181], ["Al", 0.577, 0.5214, 0.4246], ["O", 0.275, 0.6214, 0.5755], ["O", 0.6828, 0.8187, 0.5278], ["P", 0.9483, 0.6501, 0.1245], ["O", 0.8438, 0.0327, 0.0542], ["P", 0.1688, 0.243, 0.4448], ["P", 0.5283, 0.369, 0.2048], ["O", 0.4603, 0.7929, 0.5442], ["O", 0.7656, 0.449, 0.6997], ["O", 0.9551, 0.693, 0.2583], ["O", 0.9132, 0.0341, 0.7689]]}, "run_times": ["r²SCAN and HSE06 on the channel's crystal in our DFT code (4 atoms): 11 s on 16 vCPUs (Intel Xeon).", "melt, quench and vibrations of the glass with PET-MAD, 6 runs (108 atoms): 1,962 to 2,296 s each on 4 vCPUs (AMD EPYC).", "r²SCAN relaxation of the glass in our DFT code, 6 runs (108 atoms): 320 to 1,311 s each on 16 vCPUs (AMD EPYC, Intel Xeon).", "levels of the glass in our DFT code, once with HSE06 and twice with dielectric-dependent PBE0, 6 runs (108 atoms): 285 to 756 s each on 16 vCPUs (Intel Xeon).", "melt and quench of the insulator on the channel with PET-MAD, 10 runs (300 atoms): 749 to 3,875 s each on 16 vCPUs (AMD EPYC, Intel Xeon).", "r²SCAN relaxation of the stack in our DFT code, 10 runs (390 atoms): 839 to 1,822 s each on 16 vCPUs (Intel Xeon)."]}